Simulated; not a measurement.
{"series": "Binding of C₆H₅N₃, to give Co(II) with n × benzotriazole, at a net charge of +2", "what_changes": "the number of ligands, n", "about": "These values are gathered from the members' own records, and the series may have further members that aren't given here. A pair of members is compared in the methods that have both. The methods disagree on it if two put it in opposite orders, each by more than any stated margin, and it's otherwise too close to tell if one is within that margin. Signs are counted likewise. A percentage is null where the mean size is within the margin. Agreement between methods doesn't show that they're right.", "quantities": [{"quantity": "log₁₀ K of binding, with 12 outer waters", "methods_and_checks": ["Single points in def2-TZVPD and SMD water, with any CCSD(T) in a local approximation (DLPNO) and near its basis limit, on B3LYP-D4's structures and vibrations of the lowest forms that a learned potential proposed, at 25 °C. Any CCSD(T) has ωB97M-V's outer waters. All methods share their arrangements, which scatter by about 6 kJ/mol a solute, so small differences between members may be chance. Against 553 binding constants that were measured, or follow from measured constants, ωB97M-V's values with 12 outer waters were 2.5 powers of ten off on average (50% of their mean size), with a mean error of +1.8. The other methods' average misses were: PBE0-D3(BJ) 3.3, r²SCAN-D4 2.9, CCSD(T) 2.5 (on 131). Between like-charged cases that differ only in the ion or the ligand, the 2741 changes were off by 67% of their measured mean size, and 92% of the 1754 of a power of ten or more had the right sign. Within one oxidation state, the 2708 changes were off by 67% of their measured mean size, and 92% of the 1736 of a power of ten or more had the right sign. The check of ωB97M-V, whose marks were 2 powers of ten, 50% and 85%, was missed."], "members": [{"member": "n = 1", "note": "[Co(H₂O)₆]²⁺ + C₆H₅N₃ ⇌ [Co(C₆H₅N₃)(H₂O)₅]²⁺ + H₂O.", "ωB97M-V": 1.1, "PBE0-D3(BJ)": 1.3, "r²SCAN-D4": 1.1}, {"member": "n = 2", "note": "[Co(C₆H₅N₃)(H₂O)₅]²⁺ + C₆H₅N₃ ⇌ [Co(C₆H₅N₃)₂(H₂O)₄]²⁺ + H₂O.", "ωB97M-V": 4.0, "PBE0-D3(BJ)": 2.8, "r²SCAN-D4": 3.2}], "agreement": {"margin": 0.5, "all methods": {"on_each_member's_sign": {"agree": 2, "disagree": 0}, "on_each_pair's_order": {"agree": 1, "disagree": 0}}, "PBE0-D3(BJ) against ωB97M-V": {"on_each_member's_sign": {"agree": 2, "disagree": 0}, "on_each_pair's_order": {"agree": 1, "disagree": 0}, "mean_difference": -0.5, "mean_absolute_difference_as_percent_of_the_mean_size": 27.5, "mean_absolute_difference_in_changes_between_members_as_percent_of_their_mean_size": 48.3}, "r²SCAN-D4 against ωB97M-V": {"on_each_member's_sign": {"agree": 2, "disagree": 0}, "on_each_pair's_order": {"agree": 1, "disagree": 0}, "mean_difference": -0.4, "mean_absolute_difference_as_percent_of_the_mean_size": 15.7, "mean_absolute_difference_in_changes_between_members_as_percent_of_their_mean_size": 27.6}}}, {"quantity": "log₁₀ K of binding, with no outer waters", "methods_and_checks": ["Single points in def2-TZVPD and SMD water, with any CCSD(T) in a local approximation (DLPNO) and near its basis limit, on B3LYP-D4's structures and vibrations of the lowest forms that a learned potential proposed, at 25 °C. Each species' form was chosen by ωB97M-V, allowing for outer waters, and so needn't be its lowest without them, or in another method. Against 553 binding constants that were measured, or follow from measured constants, ωB97M-V's values with no outer waters were 9.3 powers of ten off on average (185% of their mean size), with a mean error of +9.3. The other methods' average misses were: PBE0-D3(BJ) 10.0, r²SCAN-D4 10.1, LC-ωPBE-D3(BJ) 10.4, CCSD(T) 9.1 (on 188). Between like-charged cases that differ only in the ion or the ligand, the 2741 changes were off by 121% of their measured mean size, and 93% of the 1754 of a power of ten or more had the right sign. Within one oxidation state, the 2708 changes were off by 120% of their measured mean size, and 93% of the 1736 of a power of ten or more had the right sign. The check of ωB97M-V, whose marks were 2 powers of ten, 50% and 85%, was missed."], "members": [{"member": "n = 1", "note": "[Co(H₂O)₆]²⁺ + C₆H₅N₃ ⇌ [Co(C₆H₅N₃)(H₂O)₅]²⁺ + H₂O.", "ωB97M-V": 0.5, "PBE0-D3(BJ)": 1.1, "r²SCAN-D4": 0.9, "LC-ωPBE-D3(BJ)": 1.7}, {"member": "n = 2", "note": "[Co(C₆H₅N₃)(H₂O)₅]²⁺ + C₆H₅N₃ ⇌ [Co(C₆H₅N₃)₂(H₂O)₄]²⁺ + H₂O.", "ωB97M-V": 1.9, "PBE0-D3(BJ)": 1.8, "r²SCAN-D4": 1.9, "LC-ωPBE-D3(BJ)": 3.0}], "agreement": {"margin": 0.5, "all methods": {"on_each_member's_sign": {"agree": 1, "disagree": 0, "too_close_to_tell": 1}, "on_each_pair's_order": {"agree": 1, "disagree": 0}}, "PBE0-D3(BJ) against ωB97M-V": {"on_each_member's_sign": {"agree": 1, "disagree": 0, "too_close_to_tell": 1}, "on_each_pair's_order": {"agree": 1, "disagree": 0}, "mean_difference": 0.25, "mean_absolute_difference_as_percent_of_the_mean_size": 29.2, "mean_absolute_difference_in_changes_between_members_as_percent_of_their_mean_size": 50.0}, "r²SCAN-D4 against ωB97M-V": {"on_each_member's_sign": {"agree": 1, "disagree": 0, "too_close_to_tell": 1}, "on_each_pair's_order": {"agree": 1, "disagree": 0}, "mean_difference": 0.2, "mean_absolute_difference_as_percent_of_the_mean_size": 16.7, "mean_absolute_difference_in_changes_between_members_as_percent_of_their_mean_size": 28.6}, "LC-ωPBE-D3(BJ) against ωB97M-V": {"on_each_member's_sign": {"agree": 1, "disagree": 0, "too_close_to_tell": 1}, "on_each_pair's_order": {"agree": 1, "disagree": 0}, "mean_difference": 1.15, "mean_absolute_difference_as_percent_of_the_mean_size": 95.8, "mean_absolute_difference_in_changes_between_members_as_percent_of_their_mean_size": 7.1}}}, {"quantity": "the product's shortest bond from the centre to that ligand, in Å", "methods_and_checks": ["B3LYP-D4 in C-PCM water, with no outer waters. Each species' form was chosen by ωB97M-V, allowing for outer waters, and so needn't be its lowest without them, or in another method."], "members": [{"member": "n = 1", "note": "In [Co(C₆H₅N₃)(H₂O)₅]²⁺.", "B3LYP-D4": 2.103}, {"member": "n = 2", "note": "In [Co(C₆H₅N₃)₂(H₂O)₄]²⁺.", "B3LYP-D4": 2.101}]}]}